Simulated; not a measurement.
{"formula": "TlSe2Cl6", "space_group": "C2/c", "property": "electric field gradients and quadrupole couplings", "method": {"name": "r²SCAN+rVV10", "program": "dft", "known_error": "In our tests on 74 crystals, none a known magnet or with a U, 83 quadrupole couplings lay typically 10% from the measured ones, but small ones can be far off, and in four salts with nearly degenerate d orbitals Fe's Mössbauer splittings were mostly 1.6 to 3 times too large."}, "notes": ["The gradients are for atoms at rest. Vzz is the tensor's principal value of largest size. A coupling is the size of eQVzz/h, for the isotope's tabulated quadrupole moment Q (Stone, IAEA, INDC(NDS)-0833, 2021). A site's number counts its element's sites in the structure's order.", "Spin–orbit coupling is left out, which can move the gradients at and beside Tl. In our tests it moved some heavy elements' by next to nothing, and Bi's in Bi₂Se₃ by over half.", "We haven't compared a gradient at Tl with measurement, so the known error doesn't cover it.", "The gradients are those of the magnetic state, whose order, uneven filling of the orbitals or slight distortion can give a site a gradient or an asymmetry that the structure's symmetry forbids. Where it makes a site's atoms differ, the largest is given. An NQR line leaves out the hyperfine field of that order, which would split it.", "The remaining notes are on the crystal's structure and ground state.", "Without a U, r²SCAN+rVV10 can turn an insulating oxide or halide with moments into a metal.", "r²SCAN+rVV10 can give a metal moments that are too large, or that the real one lacks, and can choose the wrong order."], "caution": "Some of these results are doubtful; see the notes after them.", "values": {"sites": {"Tl": {"Vzz_1e21_V_per_m2": -5.24, "asymmetry": 0.99}, "Se": {"Vzz_1e21_V_per_m2": -79.9, "asymmetry": 0.08}, "Cl1": {"Vzz_1e21_V_per_m2": 23.1, "asymmetry": 0.16, "Vzz_axis": "towards a neighbouring Se", "isotope": "35Cl", "quadrupole_coupling_size_MHz": 45.6, "highest_NQR_line_MHz": 22.9}, "Cl2": {"Vzz_1e21_V_per_m2": -8.25, "asymmetry": 0.95, "Vzz_axis": "at 89° to its shortest bond (to Se)", "isotope": "35Cl", "quadrupole_coupling_size_MHz": 16.3, "highest_NQR_line_MHz": 9.29}, "Cl3": {"Vzz_1e21_V_per_m2": 28.6, "asymmetry": 0.07, "Vzz_axis": "towards a neighbouring Se", "isotope": "35Cl", "quadrupole_coupling_size_MHz": 56.6, "highest_NQR_line_MHz": 28.3}}}, "structure": {"cell": {"a": 13.934, "b": 10.719, "c": 7.189, "beta": 92.62}, "sites": [["Tl", "4e", 0, 0.1349, 0.25], ["Se", "8f", 0.2667, 0.1592, 0.772], ["Cl", "8f", 0.1512, 0.0741, 0.5664], ["Cl", "8f", 0.125, 0.2602, 0.9635], ["Cl", "8f", 0.1098, 0.4026, 0.3891]], "relaxed_in": "r²SCAN+rVV10", "starting_structure": "a calculated one from the Alexandria database"}, "ground_state": {"method": "r²SCAN+rVV10", "program": "dft", "energy_above_hull_meV_per_atom": 126, "magnetic_order": "ferromagnetic", "kind_of_order_is_decided_in_this_method": false}, "notes_on_the_results": {"notes": ["By Löwdin's projections, Cl1's p orbital along the axis of Vzz holds 1.48 electrons, and the two across it 1.91 each on average; Cl2's p orbital along the axis of Vzz holds 1.88 electrons, and the two across it 1.72 each on average; Cl3's p orbital along the axis of Vzz holds 1.40 electrons, and the two across it 1.91 each on average. These counts move charge from anions to cations, so they compare only between sites with like neighbours, and to about 0.03 electron. In our tests such counts followed large changes of a gradient, but not always those of about 10%.", "At Tl and Se, a coarser mesh of k-points may change the gradient by up to a quarter, or by 0.04 × 10²¹ V/m² where it is small.", "Where the asymmetry is near 1, Vzz's sign and axis say little.", "The remaining notes are on the crystal's structure and ground state.", "The crystal's relaxation moved far from the starting structure.", "The magnetic order is undecided, since a rougher run with opposed spins, which are slight within the atomic spheres, ended near or below parallel spins and wasn't followed up."]}, "run_times": {"this_property": ["r²SCAN+rVV10 single point with electric field gradients, 2 runs (18 atoms, spin-polarised): 37 s (180 k-points) and 63 s (360 k-points) on 16 vCPUs (AMD EPYC).", "r²SCAN+rVV10 single point (18 atoms, 180 k-points, spin-polarised): 44 s on 16 vCPUs (AMD EPYC).", "Together these used 38 vCPU-minutes."]}}